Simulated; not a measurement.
{"series": "A molecule breaks one of a surface atom's bonds (the etchant: HCl; the proton's relay: none; the surface: Si(100)-(2×1), with one Cl on each dimer atom; the site: 1; the atom's end groups: Cl; the atom's bonds to the solid: 3; the atom's replaced neighbours: 1 Ge; the kind of bond: one to the solid)", "what_changes": "the bond", "about": "These values are gathered from the members' own records, and the series may have further members that aren't given here. A pair of members is compared in the methods that have both. The methods disagree on it if two put it in opposite orders, each by more than any stated margin, and it's otherwise too close to tell if one is within that margin. Signs are counted likewise. A percentage is null where the mean size is within the margin. Agreement between methods doesn't show that they're right.", "quantities": [{"quantity": "the barrier from the lowest earlier minimum on the surface to the saddle, in eV", "methods_and_checks": ["Plane-wave PAW DFT on slabs in VASP 6.6.1, with no zero-point terms. A learned potential proposed the structures, r²SCAN+rVV10 converged them, and any other method is a single point on those. Where 17 saddles from the same search were set against experiments, mostly for small molecules on silicon and metals, r²SCAN+rVV10's energy from the gas was off by 0.38 eV on average (70% of their mean size), and too low in 16. Against seven measured activation energies of eliminations from silanes, halodisilanes and germanes in the gas, r²SCAN+rVV10 with zero-point terms was off by 0.18 eV on average (8%), and missed our mark on the changes between like reactions (0.28 eV off, or about 100% of their mean size). On those molecules ωB97M-V (7%) and CCSD(T) (5%) met our marks. The highest step of one atom's removal didn't predict the measured activation energies of eight whole etches of Si and SiO₂, and missed our mark. Three of those, all by halogens or their atoms, had a stage for which no path to a stable product was found, and the other five were off by 0.8 eV on average (about 80%). These checks, and any counts of repeated searches, are from calculations in our DFT code, another code. The quickest 26 of 28 steps that were searched afresh in both codes had the same sort of outcome, though in one a search found only a part of the path. Their r²SCAN+rVV10 barriers and other energies differed by a mean 0.018 eV (under 2%), and by at most 0.05 eV but for two reaction energies (0.13 and 0.28 eV), whose searches probably found different products. The other 2 weren't compared. RPBE has no dispersion term, so can put a state that dispersion binds, as it does a large adsorbed molecule, far too high. The methods' agreement is therefore also counted without it. A value “on a cluster” is a hybrid's on the slab, corrected to the named method on a cluster that is cut from it, and so isn't independent of that hybrid's."], "members": [{"member": "to *Ge (a back bond)", "r²SCAN+rVV10": 1.68, "HSE06-D3(BJ)": 1.73, "rev-vdW-DF2": 1.52, "RPBE": 2.23, "ωB97M-V on a cluster": 1.87}, {"member": "to *Si (a back bond)", "note": "Its own record lists a doubt.", "r²SCAN+rVV10": 1.68, "HSE06-D3(BJ)": 1.73, "rev-vdW-DF2": 1.5, "RPBE": 2.23, "ωB97M-V on a cluster": 1.84}], "agreement": {"margin": 0.03, "all methods but RPBE and ωB97M-V on a cluster": {"on_each_member's_sign": {"agree": 2, "disagree": 0}, "on_each_pair's_order": {"agree": 0, "disagree": 0, "too_close_to_tell": 1}}, "all methods": {"on_each_member's_sign": {"agree": 2, "disagree": 0}, "on_each_pair's_order": {"agree": 0, "disagree": 0, "too_close_to_tell": 1}}, "HSE06-D3(BJ) against r²SCAN+rVV10": {"on_each_member's_sign": {"agree": 2, "disagree": 0}, "on_each_pair's_order": {"agree": 0, "disagree": 0, "too_close_to_tell": 1}, "mean_difference": 0.05, "mean_absolute_difference_as_percent_of_the_mean_size": 3.0, "mean_absolute_difference_in_changes_between_members_as_percent_of_their_mean_size": null}, "rev-vdW-DF2 against r²SCAN+rVV10": {"on_each_member's_sign": {"agree": 2, "disagree": 0}, "on_each_pair's_order": {"agree": 0, "disagree": 0, "too_close_to_tell": 1}, "mean_difference": -0.17, "mean_absolute_difference_as_percent_of_the_mean_size": 10.1, "mean_absolute_difference_in_changes_between_members_as_percent_of_their_mean_size": null}, "RPBE against r²SCAN+rVV10": {"on_each_member's_sign": {"agree": 2, "disagree": 0}, "on_each_pair's_order": {"agree": 0, "disagree": 0, "too_close_to_tell": 1}, "mean_difference": 0.55, "mean_absolute_difference_as_percent_of_the_mean_size": 32.7, "mean_absolute_difference_in_changes_between_members_as_percent_of_their_mean_size": null}, "ωB97M-V on a cluster against r²SCAN+rVV10": {"on_each_member's_sign": {"agree": 2, "disagree": 0}, "on_each_pair's_order": {"agree": 0, "disagree": 0, "too_close_to_tell": 1}, "mean_difference": 0.175, "mean_absolute_difference_as_percent_of_the_mean_size": 10.4, "mean_absolute_difference_in_changes_between_members_as_percent_of_their_mean_size": null}}}, {"quantity": "the largest rise on the whole way from the reactants to the products, any desorption included, in eV", "methods_and_checks": ["Plane-wave PAW DFT on slabs in VASP 6.6.1, with no zero-point terms. A learned potential proposed the structures, r²SCAN+rVV10 converged them, and any other method is a single point on those. Where 17 saddles from the same search were set against experiments, mostly for small molecules on silicon and metals, r²SCAN+rVV10's energy from the gas was off by 0.38 eV on average (70% of their mean size), and too low in 16. Against seven measured activation energies of eliminations from silanes, halodisilanes and germanes in the gas, r²SCAN+rVV10 with zero-point terms was off by 0.18 eV on average (8%), and missed our mark on the changes between like reactions (0.28 eV off, or about 100% of their mean size). On those molecules ωB97M-V (7%) and CCSD(T) (5%) met our marks. The highest step of one atom's removal didn't predict the measured activation energies of eight whole etches of Si and SiO₂, and missed our mark. Three of those, all by halogens or their atoms, had a stage for which no path to a stable product was found, and the other five were off by 0.8 eV on average (about 80%). These checks, and any counts of repeated searches, are from calculations in our DFT code, another code. The quickest 26 of 28 steps that were searched afresh in both codes had the same sort of outcome, though in one a search found only a part of the path. Their r²SCAN+rVV10 barriers and other energies differed by a mean 0.018 eV (under 2%), and by at most 0.05 eV but for two reaction energies (0.13 and 0.28 eV), whose searches probably found different products. The other 2 weren't compared. RPBE has no dispersion term, so can put a state that dispersion binds, as it does a large adsorbed molecule, far too high. The methods' agreement is therefore also counted without it. A value “on a cluster” is a hybrid's on the slab, corrected to the named method on a cluster that is cut from it, and so isn't independent of that hybrid's."], "members": [{"member": "to *Ge (a back bond)", "r²SCAN+rVV10": 1.68, "HSE06-D3(BJ)": 1.73, "rev-vdW-DF2": 1.52, "RPBE": 2.3, "ωB97M-V on a cluster": 1.87}, {"member": "to *Si (a back bond)", "note": "Its own record lists a doubt.", "r²SCAN+rVV10": 1.68, "HSE06-D3(BJ)": 1.73, "rev-vdW-DF2": 1.5, "RPBE": 2.3, "ωB97M-V on a cluster": 1.84}], "agreement": {"margin": 0.03, "all methods but RPBE and ωB97M-V on a cluster": {"on_each_member's_sign": {"agree": 2, "disagree": 0}, "on_each_pair's_order": {"agree": 0, "disagree": 0, "too_close_to_tell": 1}}, "all methods": {"on_each_member's_sign": {"agree": 2, "disagree": 0}, "on_each_pair's_order": {"agree": 0, "disagree": 0, "too_close_to_tell": 1}}, "HSE06-D3(BJ) against r²SCAN+rVV10": {"on_each_member's_sign": {"agree": 2, "disagree": 0}, "on_each_pair's_order": {"agree": 0, "disagree": 0, "too_close_to_tell": 1}, "mean_difference": 0.05, "mean_absolute_difference_as_percent_of_the_mean_size": 3.0, "mean_absolute_difference_in_changes_between_members_as_percent_of_their_mean_size": null}, "rev-vdW-DF2 against r²SCAN+rVV10": {"on_each_member's_sign": {"agree": 2, "disagree": 0}, "on_each_pair's_order": {"agree": 0, "disagree": 0, "too_close_to_tell": 1}, "mean_difference": -0.17, "mean_absolute_difference_as_percent_of_the_mean_size": 10.1, "mean_absolute_difference_in_changes_between_members_as_percent_of_their_mean_size": null}, "RPBE against r²SCAN+rVV10": {"on_each_member's_sign": {"agree": 2, "disagree": 0}, "on_each_pair's_order": {"agree": 0, "disagree": 0, "too_close_to_tell": 1}, "mean_difference": 0.62, "mean_absolute_difference_as_percent_of_the_mean_size": 36.9, "mean_absolute_difference_in_changes_between_members_as_percent_of_their_mean_size": null}, "ωB97M-V on a cluster against r²SCAN+rVV10": {"on_each_member's_sign": {"agree": 2, "disagree": 0}, "on_each_pair's_order": {"agree": 0, "disagree": 0, "too_close_to_tell": 1}, "mean_difference": 0.175, "mean_absolute_difference_as_percent_of_the_mean_size": 10.4, "mean_absolute_difference_in_changes_between_members_as_percent_of_their_mean_size": null}}}, {"quantity": "the saddle's energy from the gas, in eV", "methods_and_checks": ["Plane-wave PAW DFT on slabs in VASP 6.6.1, with no zero-point terms. A learned potential proposed the structures, r²SCAN+rVV10 converged them, and any other method is a single point on those. Where 17 saddles from the same search were set against experiments, mostly for small molecules on silicon and metals, r²SCAN+rVV10's energy from the gas was off by 0.38 eV on average (70% of their mean size), and too low in 16. Against seven measured activation energies of eliminations from silanes, halodisilanes and germanes in the gas, r²SCAN+rVV10 with zero-point terms was off by 0.18 eV on average (8%), and missed our mark on the changes between like reactions (0.28 eV off, or about 100% of their mean size). On those molecules ωB97M-V (7%) and CCSD(T) (5%) met our marks. The highest step of one atom's removal didn't predict the measured activation energies of eight whole etches of Si and SiO₂, and missed our mark. Three of those, all by halogens or their atoms, had a stage for which no path to a stable product was found, and the other five were off by 0.8 eV on average (about 80%). These checks, and any counts of repeated searches, are from calculations in our DFT code, another code. The quickest 26 of 28 steps that were searched afresh in both codes had the same sort of outcome, though in one a search found only a part of the path. Their r²SCAN+rVV10 barriers and other energies differed by a mean 0.018 eV (under 2%), and by at most 0.05 eV but for two reaction energies (0.13 and 0.28 eV), whose searches probably found different products. The other 2 weren't compared. RPBE has no dispersion term, so can put a state that dispersion binds, as it does a large adsorbed molecule, far too high. The methods' agreement is therefore also counted without it. A value “on a cluster” is a hybrid's on the slab, corrected to the named method on a cluster that is cut from it, and so isn't independent of that hybrid's."], "members": [{"member": "to *Ge (a back bond)", "r²SCAN+rVV10": 1.51, "HSE06-D3(BJ)": 1.58, "rev-vdW-DF2": 1.37, "RPBE": 2.3, "ωB97M-V on a cluster": 1.73}, {"member": "to *Si (a back bond)", "note": "Its own record lists a doubt.", "r²SCAN+rVV10": 1.51, "HSE06-D3(BJ)": 1.57, "rev-vdW-DF2": 1.36, "RPBE": 2.3, "ωB97M-V on a cluster": 1.69}], "agreement": {"margin": 0.03, "all methods but RPBE and ωB97M-V on a cluster": {"on_each_member's_sign": {"agree": 2, "disagree": 0}, "on_each_pair's_order": {"agree": 0, "disagree": 0, "too_close_to_tell": 1}}, "all methods": {"on_each_member's_sign": {"agree": 2, "disagree": 0}, "on_each_pair's_order": {"agree": 0, "disagree": 0, "too_close_to_tell": 1}}, "HSE06-D3(BJ) against r²SCAN+rVV10": {"on_each_member's_sign": {"agree": 2, "disagree": 0}, "on_each_pair's_order": {"agree": 0, "disagree": 0, "too_close_to_tell": 1}, "mean_difference": 0.065, "mean_absolute_difference_as_percent_of_the_mean_size": 4.3, "mean_absolute_difference_in_changes_between_members_as_percent_of_their_mean_size": null}, "rev-vdW-DF2 against r²SCAN+rVV10": {"on_each_member's_sign": {"agree": 2, "disagree": 0}, "on_each_pair's_order": {"agree": 0, "disagree": 0, "too_close_to_tell": 1}, "mean_difference": -0.145, "mean_absolute_difference_as_percent_of_the_mean_size": 9.6, "mean_absolute_difference_in_changes_between_members_as_percent_of_their_mean_size": null}, "RPBE against r²SCAN+rVV10": {"on_each_member's_sign": {"agree": 2, "disagree": 0}, "on_each_pair's_order": {"agree": 0, "disagree": 0, "too_close_to_tell": 1}, "mean_difference": 0.79, "mean_absolute_difference_as_percent_of_the_mean_size": 52.3, "mean_absolute_difference_in_changes_between_members_as_percent_of_their_mean_size": null}, "ωB97M-V on a cluster against r²SCAN+rVV10": {"on_each_member's_sign": {"agree": 2, "disagree": 0}, "on_each_pair's_order": {"agree": 0, "disagree": 0, "too_close_to_tell": 1}, "mean_difference": 0.2, "mean_absolute_difference_as_percent_of_the_mean_size": 13.2, "mean_absolute_difference_in_changes_between_members_as_percent_of_their_mean_size": null}}}, {"quantity": "the adsorption energy, in eV", "methods_and_checks": ["Plane-wave PAW DFT on slabs in VASP 6.6.1, with no zero-point terms. A learned potential proposed the structures, r²SCAN+rVV10 converged them, and any other method is a single point on those. Where 17 saddles from the same search were set against experiments, mostly for small molecules on silicon and metals, r²SCAN+rVV10's energy from the gas was off by 0.38 eV on average (70% of their mean size), and too low in 16. Against seven measured activation energies of eliminations from silanes, halodisilanes and germanes in the gas, r²SCAN+rVV10 with zero-point terms was off by 0.18 eV on average (8%), and missed our mark on the changes between like reactions (0.28 eV off, or about 100% of their mean size). On those molecules ωB97M-V (7%) and CCSD(T) (5%) met our marks. The highest step of one atom's removal didn't predict the measured activation energies of eight whole etches of Si and SiO₂, and missed our mark. Three of those, all by halogens or their atoms, had a stage for which no path to a stable product was found, and the other five were off by 0.8 eV on average (about 80%). These checks, and any counts of repeated searches, are from calculations in our DFT code, another code. The quickest 26 of 28 steps that were searched afresh in both codes had the same sort of outcome, though in one a search found only a part of the path. Their r²SCAN+rVV10 barriers and other energies differed by a mean 0.018 eV (under 2%), and by at most 0.05 eV but for two reaction energies (0.13 and 0.28 eV), whose searches probably found different products. The other 2 weren't compared. RPBE has no dispersion term, so can put a state that dispersion binds, as it does a large adsorbed molecule, far too high. The methods' agreement is therefore also counted without it. A value “on a cluster” is a hybrid's on the slab, corrected to the named method on a cluster that is cut from it, and so isn't independent of that hybrid's."], "members": [{"member": "to *Ge (a back bond)", "r²SCAN+rVV10": -0.17, "HSE06-D3(BJ)": -0.16, "rev-vdW-DF2": -0.15, "RPBE": 0.07, "ωB97M-V on a cluster": -0.14}, {"member": "to *Si (a back bond)", "note": "Its own record lists a doubt.", "r²SCAN+rVV10": -0.17, "HSE06-D3(BJ)": -0.17, "rev-vdW-DF2": -0.14, "RPBE": 0.07, "ωB97M-V on a cluster": -0.15}], "agreement": {"margin": 0.03, "all methods but RPBE and ωB97M-V on a cluster": {"on_each_member's_sign": {"agree": 2, "disagree": 0}, "on_each_pair's_order": {"agree": 0, "disagree": 0, "too_close_to_tell": 1}}, "all methods": {"on_each_member's_sign": {"agree": 0, "disagree": 2}, "on_each_pair's_order": {"agree": 0, "disagree": 0, "too_close_to_tell": 1}}, "HSE06-D3(BJ) against r²SCAN+rVV10": {"on_each_member's_sign": {"agree": 2, "disagree": 0}, "on_each_pair's_order": {"agree": 0, "disagree": 0, "too_close_to_tell": 1}, "mean_difference": 0.005, "mean_absolute_difference_as_percent_of_the_mean_size": 2.9, "mean_absolute_difference_in_changes_between_members_as_percent_of_their_mean_size": null}, "rev-vdW-DF2 against r²SCAN+rVV10": {"on_each_member's_sign": {"agree": 2, "disagree": 0}, "on_each_pair's_order": {"agree": 0, "disagree": 0, "too_close_to_tell": 1}, "mean_difference": 0.025, "mean_absolute_difference_as_percent_of_the_mean_size": 14.7, "mean_absolute_difference_in_changes_between_members_as_percent_of_their_mean_size": null}, "RPBE against r²SCAN+rVV10": {"on_each_member's_sign": {"agree": 0, "disagree": 2}, "on_each_pair's_order": {"agree": 0, "disagree": 0, "too_close_to_tell": 1}, "mean_difference": 0.24, "mean_absolute_difference_as_percent_of_the_mean_size": 141.2, "mean_absolute_difference_in_changes_between_members_as_percent_of_their_mean_size": null}, "ωB97M-V on a cluster against r²SCAN+rVV10": {"on_each_member's_sign": {"agree": 2, "disagree": 0}, "on_each_pair's_order": {"agree": 0, "disagree": 0, "too_close_to_tell": 1}, "mean_difference": 0.025, "mean_absolute_difference_as_percent_of_the_mean_size": 14.7, "mean_absolute_difference_in_changes_between_members_as_percent_of_their_mean_size": null}}}, {"quantity": "the reaction energy, in eV", "methods_and_checks": ["Plane-wave PAW DFT on slabs in VASP 6.6.1, with no zero-point terms. A learned potential proposed the structures, r²SCAN+rVV10 converged them, and any other method is a single point on those. Where 17 saddles from the same search were set against experiments, mostly for small molecules on silicon and metals, r²SCAN+rVV10's energy from the gas was off by 0.38 eV on average (70% of their mean size), and too low in 16. Against seven measured activation energies of eliminations from silanes, halodisilanes and germanes in the gas, r²SCAN+rVV10 with zero-point terms was off by 0.18 eV on average (8%), and missed our mark on the changes between like reactions (0.28 eV off, or about 100% of their mean size). On those molecules ωB97M-V (7%) and CCSD(T) (5%) met our marks. The highest step of one atom's removal didn't predict the measured activation energies of eight whole etches of Si and SiO₂, and missed our mark. Three of those, all by halogens or their atoms, had a stage for which no path to a stable product was found, and the other five were off by 0.8 eV on average (about 80%). These checks, and any counts of repeated searches, are from calculations in our DFT code, another code. The quickest 26 of 28 steps that were searched afresh in both codes had the same sort of outcome, though in one a search found only a part of the path. Their r²SCAN+rVV10 barriers and other energies differed by a mean 0.018 eV (under 2%), and by at most 0.05 eV but for two reaction energies (0.13 and 0.28 eV), whose searches probably found different products. The other 2 weren't compared. RPBE has no dispersion term, so can put a state that dispersion binds, as it does a large adsorbed molecule, far too high. The methods' agreement is therefore also counted without it. A value “on a cluster” is a hybrid's on the slab, corrected to the named method on a cluster that is cut from it, and so isn't independent of that hybrid's."], "members": [{"member": "to *Ge (a back bond)", "r²SCAN+rVV10": 0.29, "HSE06-D3(BJ)": 0.36, "rev-vdW-DF2": 0.28, "RPBE": 1.1, "ωB97M-V on a cluster": 0.3}, {"member": "to *Si (a back bond)", "note": "Its own record lists a doubt.", "r²SCAN+rVV10": 0.09, "HSE06-D3(BJ)": 0.17, "rev-vdW-DF2": 0.08, "RPBE": 0.9, "ωB97M-V on a cluster": 0.06}], "agreement": {"margin": 0.03, "all methods but RPBE and ωB97M-V on a cluster": {"on_each_member's_sign": {"agree": 2, "disagree": 0}, "on_each_pair's_order": {"agree": 1, "disagree": 0}}, "all methods": {"on_each_member's_sign": {"agree": 2, "disagree": 0}, "on_each_pair's_order": {"agree": 1, "disagree": 0}}, "HSE06-D3(BJ) against r²SCAN+rVV10": {"on_each_member's_sign": {"agree": 2, "disagree": 0}, "on_each_pair's_order": {"agree": 1, "disagree": 0}, "mean_difference": 0.075, "mean_absolute_difference_as_percent_of_the_mean_size": 39.5, "mean_absolute_difference_in_changes_between_members_as_percent_of_their_mean_size": 5.0}, "rev-vdW-DF2 against r²SCAN+rVV10": {"on_each_member's_sign": {"agree": 2, "disagree": 0}, "on_each_pair's_order": {"agree": 1, "disagree": 0}, "mean_difference": -0.01, "mean_absolute_difference_as_percent_of_the_mean_size": 5.3, "mean_absolute_difference_in_changes_between_members_as_percent_of_their_mean_size": 0.0}, "RPBE against r²SCAN+rVV10": {"on_each_member's_sign": {"agree": 2, "disagree": 0}, "on_each_pair's_order": {"agree": 1, "disagree": 0}, "mean_difference": 0.81, "mean_absolute_difference_as_percent_of_the_mean_size": 426.3, "mean_absolute_difference_in_changes_between_members_as_percent_of_their_mean_size": 0.0}, "ωB97M-V on a cluster against r²SCAN+rVV10": {"on_each_member's_sign": {"agree": 2, "disagree": 0}, "on_each_pair's_order": {"agree": 1, "disagree": 0}, "mean_difference": -0.01, "mean_absolute_difference_as_percent_of_the_mean_size": 10.5, "mean_absolute_difference_in_changes_between_members_as_percent_of_their_mean_size": 20.0}}}]}